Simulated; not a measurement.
{"formula": "Y11Mg9Ni4", "space_group": "Cmmm", "property": "orbital make-up of the electronic states", "method": {"name": "r²SCAN, with Löwdin's projections of the states", "program": "our DFT code", "known_error": "In our tests on 61 crystals, our DFT code and VASP agreed within 0.05 eV on a centre and 1 point on a share nine times in ten, but another choice of orbitals often changes a share by 10 to 60% of itself, and typically moves a centre by 0.1 eV, or by 0.3 for an early metal's d and 0.7 for a metal's p."}, "notes": ["Our DFT code projects the states on free atoms' orbitals, made orthogonal by Löwdin's method, and our own script averages over energy, so counts and shares are approximate.", "A shell's centre is the mean energy of the middle 80% of its filled states, over all its element's atoms, and its marks are the means around their 10% and 90% points. Its count includes its share of the bonds, so a formally empty shell has one too.", "Energies are from the Fermi level, and states are counted down to −12 eV, or −17 for Y 4d. A shell may have gaps between its marks, so its centre is a mean and needn't be a level. Weight in a distant band can pull a mark far out, and the centre too.", "Densities of states are of both spins, and are converged to about 5%, except beside narrow peaks and in dips. Those at the Fermi level are averaged over about 0.1 eV, so beside a steep edge they take in its tail.", "The rest of the states lies in shells that aren't named, such as most elements' outer s, or in no orbital, as between the atoms. Most metals' empty p shells aren't projected on, so their neighbours' counts and shares take in part of that weight.", "The d shell of Y is wide enough to take in part of the neighbours' states, so its weight in the filled states and at the Fermi level can be too high."], "caution": "The crystal's structure or ground state is in some doubt; see the notes after the results.", "values": {"filled_shells": {"Y 4d": {"electrons_per_atom": 2.4, "centre_eV": -1.38, "lower_mark_eV": -3.1, "upper_mark_eV": -0.2}, "Ni 3d": {"electrons_per_atom": 8.9, "centre_eV": -1.81, "lower_mark_eV": -2.3, "upper_mark_eV": -1.2}}, "states_at_the_fermi_level_per_eV_per_atom": 0.92, "mean_states_per_eV_per_atom_in_ranges_from_the_fermi_level": {"−1.5 to 0 eV": 0.78, "−0.3 to 0 eV": 0.85, "0 to 0.3 eV": 0.79, "0 to 1.5 eV": 0.73}, "shares_at_the_fermi_level_percent": {"Y 4d": 66, "Ni 3d": 5, "the rest": 29}, "states_at_the_fermi_level_per_eV_per_atom_of_its_element": {"Y 4d": 1.32, "Ni 3d": 0.28}}, "structure": {"cell": {"a": 14.69, "b": 22.215, "c": 3.602}, "sites": [["Y", "2a", 0, 0, 0], ["Y", "4g", 0.3139, 0, 0], ["Y", "4i", 0, 0.1556, 0], ["Y", "4i", 0, 0.3731, 0], ["Y", "8p", 0.2477, 0.334, 0], ["Mg", "2c", 0.5, 0, 0.5], ["Mg", "8q", 0.1051, 0.2599, 0.5], ["Mg", "8q", 0.1502, 0.0697, 0.5], ["Ni", "8q", 0.1474, 0.4002, 0.5]], "relaxed_in": "r²SCAN", "starting_structure": "a calculated one from the Alexandria database"}, "ground_state": {"method": "r²SCAN", "program": "our DFT code", "energy_above_hull_meV_per_atom": 5, "magnetic_order": "ferromagnetic", "kind_of_order_is_decided_in_this_method": false}, "notes_on_the_results": {"notes": ["Within 1.5 eV of the Fermi level the density of states, per eV and atom and averaged over about 0.1 eV, is highest (1.28) at the lower end of that range. Within 1.5 eV of the Fermi level it is lowest (0.53) at +0.90 eV.", "The remaining notes are on the crystal's structure and ground state.", "The magnetic order is undecided, since the lowest states are too close to rank with confidence. DFT often gives a metal weak moments that the real one lacks, so this one's may not be real."]}, "run_times": {"this_property": ["Our DFT code, r²SCAN single point with density of states (24 atoms, 90 k-points, 648-point k-mesh for the density of states, spin-polarised): 3.2 min on 16 vCPUs (AMD EPYC)."]}}